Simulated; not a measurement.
{"formula": "ZrW2O8", "space_group": "P2_13", "property": "the elastic constants, and the bulk, shear and Young's moduli", "method": {"name": "small strains, starting from the crystal as relaxed in MS2", "program": "VASP 6.6.1", "run_in": "MS2", "as_run": ["VASP strained the relaxed crystal, in MS2."], "in_general": "The cell is strained slightly along each independent direction, its atoms are relaxed, and the elastic constants are read from the stresses, in the ground state's own method and magnetic order. The moduli are Hill's means for a dense polycrystal at 0 K. They say how a perfect crystal gives at first, and nothing of when it yields or breaks. Our DFT code, VASP or ABINIT gives the forces and stresses, and our own scripts fit the constants to them. Outside our DFT code they also relax the atoms, and they correct VASP's stress for its cutoff."}, "notes": ["VASP strained the relaxed crystal, in MS2."], "values": {"bulk_modulus_in_GPa": 98, "shear_modulus_in_GPa": 32, "Young's_modulus_in_GPa": 86}, "structure": {"cell": {"a": 9.214}, "sites": [["Zr", "4a", 0.2515, 0.2515, 0.2515], ["W", "4a", 0.5921, 0.5921, 0.5921], ["W", "4a", 0.8494, 0.8494, 0.8494], ["O", "4a", 0.4846, 0.4846, 0.4846], ["O", "4a", 0.7404, 0.7404, 0.7404], ["O", "12b", 0.0357, 0.8058, 0.8164], ["O", "12b", 0.0442, 0.3036, 0.1889]], "relaxed_in": "MS2", "starting_structure": "a measured one from the Crystallography Open Database"}, "notes_on_the_results": {"notes": ["Elastic constants in GPa (atoms relaxed under strains of about 1%): C₁₁ = 152, C₁₂ = 71.3, C₄₄ = 27.3.", "A polycrystal, by Hill's mean: bulk modulus 98.2 GPa, shear modulus 31.9 GPa, Young's modulus 86.3 GPa, Poisson's ratio 0.35."]}, "run_times": {"this_calculation": ["The learned potential PET-OMat, finite-difference Hessian to precondition DFT's relaxation, 3 runs (44 atoms): 15 to 17 s each on 4 vCPUs, summing to 49 s.", "VASP, MS2 relaxation in a fixed cell for the elastic constants, 2 runs (44 atoms, 32 k-points): 1.7 h (12 steps) and 3.3 h (14 steps) on 32 vCPUs (AMD EPYC).", "VASP, MS2 relaxation in a fixed cell for the elastic constants (44 atoms, 32 k-points, 4 steps): 33 min on 16 vCPUs (AMD EPYC).", "Together these used 169 vCPU-hours."]}}